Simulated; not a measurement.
{"formula": "Y2Sc2Sn2C", "space_group": "I4/mmm", "property": "orbital make-up of the electronic states", "method": {"name": "r²SCAN, with Löwdin's projections of the states", "program": "our DFT code", "known_error": "In our tests on 61 crystals, our DFT code and VASP agreed within 0.05 eV on a centre and 1 point on a share nine times in ten, but another choice of orbitals often changes a share by 10 to 60% of itself, and typically moves a centre by 0.1 eV, or by 0.3 for an early metal's d and 0.7 for a metal's p."}, "notes": ["Our DFT code projects the states on free atoms' orbitals, made orthogonal by Löwdin's method, and our own script averages over energy, so counts and shares are approximate.", "A shell's centre is the mean energy of the middle 80% of its filled states, over all its element's atoms, and its marks are the means around their 10% and 90% points. Its count includes its share of the bonds, so a formally empty shell has one too.", "Energies are from the Fermi level, and states are counted down to −17 eV. A shell may have gaps between its marks, so its centre is a mean and needn't be a level. Weight in a distant band can pull a mark far out, and the centre too.", "Densities of states are of both spins, and are converged to about 5%, except beside narrow peaks and in dips. Those at the Fermi level are averaged over about 0.1 eV, so beside a steep edge they take in its tail.", "The rest of the states lies in shells that aren't named, such as most elements' outer s, or in no orbital, as between the atoms. Most metals' empty p shells aren't projected on, so their neighbours' counts and shares take in part of that weight.", "The d shells of Y and Sc are wide enough to take in part of the neighbours' states, so their weight in the filled states and at the Fermi level can be too high.", "These states are calculated without spin–orbit coupling, which would split Sn 5p."], "caution": "The crystal's structure or ground state is in some doubt; see the notes after the results.", "values": {"filled_shells": {"Y 4d": {"electrons_per_atom": 1.9, "centre_eV": -2.48, "lower_mark_eV": null, "upper_mark_eV": -1.0}, "Sc 3d": {"electrons_per_atom": 1.8, "centre_eV": -2.43, "lower_mark_eV": null, "upper_mark_eV": -1.1}, "Sn 5s": {"electrons_per_atom": 1.4, "centre_eV": -7.64, "lower_mark_eV": -8.1, "upper_mark_eV": -6.3}, "Sn 5p": {"electrons_per_atom": 3.4, "centre_eV": -2.15, "lower_mark_eV": -3.7, "upper_mark_eV": -1.2}, "C 2p": {"electrons_per_atom": 3.4, "centre_eV": -2.67, "lower_mark_eV": -3.9, "upper_mark_eV": -1.7}}, "states_at_the_fermi_level_per_eV_per_atom": 0.042, "mean_states_per_eV_per_atom_in_ranges_from_the_fermi_level": {"−1.5 to 0 eV": 0.33, "−0.3 to 0 eV": 0.045, "0 to 0.3 eV": 0.23, "0 to 1.5 eV": 0.65}, "shares_at_the_fermi_level_percent": {"Y 4d": 57, "Sc 3d": 28, "Sn 5p": 8, "C 2p": 2, "the rest": 4}, "states_at_the_fermi_level_per_eV_per_atom_of_its_element": {"Y 4d": 0.083, "Sc 3d": 0.042, "Sn 5s": 0.001, "Sn 5p": 0.012, "C 2p": 0.005}}, "structure": {"cell": {"a": 4.529, "c": 15.731}, "sites": [["Y", "4e", 0, 0, 0.1589], ["Sc", "4c", 0, 0.5, 0], ["Sn", "4e", 0, 0, 0.3642], ["C", "2a", 0, 0, 0]], "relaxed_in": "r²SCAN", "starting_structure": "a calculated one from the Alexandria database"}, "ground_state": {"method": "r²SCAN", "program": "our DFT code", "energy_above_hull_meV_per_atom": 0, "magnetic_order": "none"}, "notes_on_the_results": {"notes": ["Part of Y 4d lies far down, among the s bands, which pull its lower mark down to −6.9 eV, so that isn't given as a value.", "Part of Sc 3d lies far down, among the s bands, which pull its lower mark down to −6.7 eV, so that isn't given as a value.", "Within 1.5 eV of the Fermi level the density of states, per eV and atom and averaged over about 0.1 eV, is highest (1.14) at +0.50 eV. It stays above half of that from +0.28 to +0.78 eV. Within 1.5 eV of the Fermi level it is lowest (0.028) at −0.05 eV.", "The remaining notes are on the crystal's structure and ground state.", "The ground state's bands, in r²SCAN, touch or overlap only slightly, and that functional can close a real gap."]}, "run_times": {"this_property": ["Our DFT code, r²SCAN single point with density of states (7 atoms, 8×8×8 k-mesh, 15×15×15 k-mesh for the density of states): 14 s on 16 vCPUs (AMD EPYC)."]}}